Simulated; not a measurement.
{"step": "Al(CH3CH(CH2)CH3)3Cl* + Cu* → Al(CH3CH(CH2)CH3)2Cl* + Cu(CH3CH(CH2)CH3)*", "abbreviations": {"CH3CH(CH2)CH3": "isobutyl, C4H9"}, "face": "θ-CuAl₂(001)", "about": "Part of a network of reactions for the thermal atomic layer deposition of CuAl2 on itself. The slab was cut from the crystal at rev-vdW-DF2's lattice (a = 6.044, c = 4.870 Å), and is 7.1 Å thick, with its lowest 55% of atoms held and Al outermost. In rev-vdW-DF2 it had the lowest surface energy of 29 endings of 9 low-index faces that aren't polar, each in its smallest cell, at chemical potentials midway between those of the film's equilibria with its two neighbouring solids. In rev-vdW-DF2's tests of this slab with Cl, CO and an adatom, a finer k-mesh than the energies' moved an energy of adsorption by up to 0.07 eV (5.8%), a wider cell (where the site was the same) by 0.02 eV (1.8%), and more held layers by 0.10 eV (8.0%), where the percentages are of those energies' mean size. The film is taken to be this form of the crystal, though it may grow in another, or be amorphous.", "method": "Plane-wave PAW DFT in our DFT code. rev-vdW-DF2 made the structures and vibrations, from starts that learned potentials proposed, and r²SCAN+rVV10, optB88-vdW and RPBE are single points on those structures. optB88-vdW is close kin to rev-vdW-DF2, so their agreement shows little, and RPBE has no dispersion, so it binds large fragments too weakly. A star marks what is adsorbed. Each fragment is alone in its cell on a clean face, where a film that grows is crowded and rough. Energies are electronic, with no zero-point energy unless they say so. The slab is Al80Cu30, with its lowest 60 atoms held, in a cell of 1.83 nm² by 27.5 Å, with a dipole correction. Its k-mesh is 2×2 shifted for structures and 3×3 for energies, which are extrapolated from a Gaussian smearing of 0.2 eV. Each energy had a search for lower electronic states. rev-vdW-DF2's also tested for a magnet, and the other methods have spin only where it found one. Wavenumbers are with the slab held still, so by the reduced mass the stretch of a bond to one of its atoms is too low, by up to about half where that atom is much the lighter. Reactants and products are each at their lowest found, and apart, from runs that aren't among those timed here. Atoms count as bonded within 1.22 times the sum of their covalent radii plus 0.1 Å, and hollows of different stacking aren't told apart.", "search": "The learned potential PET-MAD began 36 scans and 80 guesses with the bonds half made, and refined the lowest, which it also tried at 24 other places. Another learned potential climbed from 32 copies of the lowest tops. DFT tried 4 of the lowest paths, and a lower one may exist. Moves between sites and conformers are taken to be faster than the step. One calculator jumped between all these structures, which is the likely cause of any warning on its trajectory's energy.", "known_errors": ["Against 15 barriers of small molecules on Ru, Rh, Ir and NiAl, derived from measurements (three are those of functionals that match molecular beams, one of them RPBE), the mean absolute error was 0.41 eV (46% of the mean size) in rev-vdW-DF2, 0.50 (55%) in r²SCAN+rVV10, 0.35 (39%) in optB88-vdW and 0.16 (18%) in RPBE. On average rev-vdW-DF2 put the 7 from the gas 0.56 eV (77%) too low, the 5 splittings on the surface 0.29 eV (31%) too low and the 3 recombinations 0.28 eV (22%) too high. In rev-vdW-DF2, 29 differences between them of over 0.2 eV (0.87 on average) were 58% off, and 86% had the right sign. So rev-vdW-DF2 missed our pass mark (0.2 eV and 25%, with differences under 50% off and 85% right in sign). RPBE met it. Trends between faces are barely tested. No measured case had a halogen, a precursor or a large ligand, or was on Mo or a silicide.", "In all 26 whole reactions that were checked against tabulated enthalpies (of metal halides, carbonyls and RuO₄), all four methods put the way from the gaseous precursor to the film too far uphill, by a mean 1.6 to 1.9 eV a molecule (47% to 57% of the mean size). Their spread doesn't show this error, and how it's shared among the steps is unknown.", "A random 162 steps were searched again on PET-MAD alone, about three times as hard and from another seed. In rev-vdW-DF2 its top was over 0.1 eV lower (about 14% of a typical barrier) in 24, and that much higher in 11. Only 10 of the lower ones were converged saddles that lead to the products, and those were at most 0.5 eV lower.", "As a test of the program alone, VASP made r²SCAN+rVV10 single points on the same structures for 1099 steps of smaller fragments without spin. Its barriers differed from our DFT code's by a mean 0.004 eV (0.6% of their mean size), and by at most 0.03."], "outcome": "The top is a saddle that was converged on DFT's forces, with a negative curvature along its mode. DFT relaxations from its two sides gave the structures before and after it. Those could stop at 0.05 eV/Å, so either may be a shelf and no true minimum. It's the highest point of a path of several stages, not all of which DFT followed. The saddle's mode hardly changes the reacting Al–C or C–Cu distance, so it's mainly another motion, such as a turn, a slide or an approach to the slab.", "top_above_the_reactants_eV": {"rev-vdW-DF2": 0.42, "r²SCAN+rVV10": 0.48, "optB88-vdW": 0.49, "RPBE": 0.33, "range": "0.16 eV, 37% of their mean size (0.07 eV without RPBE)"}, "reaction_energy_eV": {"rev-vdW-DF2": -0.36, "r²SCAN+rVV10": -0.3, "optB88-vdW": -0.25, "RPBE": -0.51, "range": "0.26 eV, 73% of their mean size (0.11 eV without RPBE)", "signs": "agree"}, "rates": {"about": "By transition-state theory, at kT/h over the highest in free energy of the top and the two sides, with no tunnelling, diffusion or count of equivalent paths. Where two fragments meet, a constant is per site, and is to be multiplied by both coverages. The adsorbate's atoms vibrate harmonically on a rigid slab, with imaginary modes and those under 50 cm⁻¹ raised to that, which understates the entropy of what is loosely bound.", "°C": [200, 300, 400], "forward": {"rev-vdW-DF2_zero_point_change_to_the_top_eV": 0.01, "rev-vdW-DF2_prefactor_over_the_top_at_300_°C_per_s": "1.5e+13", "log10_rate_constant_per_s": {"rev-vdW-DF2": [8.6, 9.4, 10.0], "r²SCAN+rVV10": [7.9, 8.9, 9.5], "optB88-vdW": [7.8, 8.8, 9.5], "RPBE": [9.5, 10.2, 10.7], "range": [1.7, 1.4, 1.2], "range_without_RPBE": [0.8, 0.6, 0.5]}}, "backward": {"rev-vdW-DF2_zero_point_change_to_the_top_eV": 0.02, "rev-vdW-DF2_prefactor_over_the_top_at_300_°C_per_s": "1.7e+12", "log10_rate_constant_per_s": {"rev-vdW-DF2": [3.7, 5.2, 6.2], "r²SCAN+rVV10": [3.8, 5.2, 6.3], "optB88-vdW": [4.2, 5.6, 6.6], "RPBE": [3.1, 4.7, 5.8], "range": [1.1, 0.9, 0.8], "range_without_RPBE": [0.5, 0.4, 0.4]}}}, "in_rev-vdW-DF2": {"apart": {"Al(CH3CH(CH2)CH3)3Cl*": "Cl to 1 Al", "Cu*": "Cu to 4 Al and 2 Cu", "Al(CH3CH(CH2)CH3)2Cl*": "Al to 2 Al; Cl to 1 Al", "Cu(CH3CH(CH2)CH3)*": "Cu to 4 Al and 1 Cu"}, "along_the_path": {"before": {"eV_against_the_top_on_the_structures_mesh": -0.15, "parting_Al1–C15_Å": 2.4, "forming_C15–Cu42_Å": 2.01, "bonded": "Cl to 1 Al; Cu to 4 Al and 1 Cu"}, "top": {"eV_against_the_top_on_the_structures_mesh": 0.0, "parting_Al1–C15_Å": 2.58, "forming_C15–Cu42_Å": 1.97, "bonded": "Cl to 1 Al; Cu to 4 Al and 1 Cu"}, "after": {"eV_against_the_top_on_the_structures_mesh": -0.62, "parting_Al1–C15_Å": 2.95, "forming_C15–Cu42_Å": 2.01, "bonded": "Cl to 1 Al; Cu to 4 Al and 1 Cu"}}, "at_the_top": {"bonds_to_the_slab_Å": {"Cl41–Al(s)": [2.46], "Cu42–Cu(s)": [2.39], "Cu42–Al(s)": [2.56, 2.57, 2.62, 2.63]}, "own_bonds_Å": {"Al1–C2": 1.97, "C2–C5": 1.54, "C5–C7": 1.53, "C5–C11": 1.53, "C15–C18": 1.55, "C18–C20": 1.53, "C18–C24": 1.53, "Al1–C28": 1.97, "C28–C31": 1.54, "C31–C33": 1.53, "C31–C37": 1.53, "Al1–Cl41": 2.31, "C15–Cu42": 1.97}, "bader_charge_e": -1.07, "bader_charges_e": {"Al1": 2.22, "C2": -0.67, "C5": 0.09, "C7": 0.03, "C11": 0.01, "C15": -0.34, "C18": 0.09, "C20": 0.02, "C24": 0.02, "C28": -0.68, "C31": 0.09, "C33": 0.02, "C37": 0.01, "Cl41": -0.89, "Cu42": -0.46}, "work_function_eV": {"clean": 4.06, "with_it": 3.85}, "d_band_centre_of_the_bonded_atoms_when_clean_eV": -3.81, "largest_move_of_a_slab_atom_Å": 0.15, "wavenumbers_cm-1": "60i 24 32 38 41 50 53 57 62 74 75 80 89 92 108 122 127 134 157 173 189 200 208 231 246 246 256 262 272 286 303 322 355 383 384 389 406 414 429 525 605 620 637 655 676 793 811 815 891 894 898 915 929 935 935 938 943 957 999 1005 1011 1051 1064 1113 1133 1140 1147 1164 1168 1183 1191 1206 1278 1291 1298 1302 1310 1310 1341 1342 1344 1360 1361 1363 1383 1386 1418 1421 1423 1426 1431 1434 1438 1442 1445 1447 1448 1449 1452 2802 2813 2871 2872 2880 2890 2905 2906 2909 2910 2912 2920 2922 2925 2926 2964 2966 2970 2976 2980 2984 2990 2990 2993 2994 2998 3001", "structure_Å": "Al1 0.00 0.00 3.95; C2 -1.53 -0.33 5.16; H3 -1.39 -1.38 5.50; H4 -1.33 0.30 6.05; C5 -2.99 -0.15 4.73; H6 -3.13 0.90 4.38; C7 -3.95 -0.36 5.90; H8 -3.71 0.32 6.74; H9 -4.99 -0.19 5.61; H10 -3.87 -1.40 6.28; C11 -3.37 -1.07 3.56; H12 -3.22 -2.13 3.83; H13 -4.43 -0.94 3.28; H14 -2.76 -0.86 2.67; C15 -0.68 2.40 3.28; H16 0.28 2.14 3.80; H17 -1.47 1.68 3.57; C18 -1.10 3.75 3.91; H19 -2.00 4.10 3.36; C20 -0.02 4.81 3.76; H21 0.91 4.50 4.28; H22 0.24 4.99 2.70; H23 -0.34 5.77 4.19; C24 -1.48 3.58 5.38; H25 -2.29 2.85 5.51; H26 -1.81 4.53 5.83; H27 -0.61 3.22 5.96; C28 1.87 0.14 4.56; H29 1.92 0.81 5.44; H30 2.01 -0.89 4.96; C31 3.03 0.47 3.60; H32 2.82 0.01 2.61; C33 4.35 -0.13 4.09; H34 4.28 -1.23 4.19; H35 5.18 0.09 3.40; H36 4.62 0.28 5.08; C37 3.18 1.97 3.40; H38 2.28 2.42 2.95; H39 3.36 2.47 4.37; H40 4.03 2.20 2.74; Cl41 0.05 -1.84 2.56; Cu42 -0.49 2.34 1.32; Al(s) 0.38 -1.53 0.14; Cu(s) -0.52 2.44 -1.07; Al(s) -2.28 3.84 0.10; Al(s) 0.88 4.20 0.07; Al(s) -1.94 0.66 0.05; Al(s) 1.25 0.97 0.02"}}, "notes": ["Whatever has over nine atoms other than H is in a wider cell than the rest. Each energy is taken against its own cell's clean slab."], "doubts": ["Some of these results are doubtful; see the notes after them."], "notes_on_the_results": {"doubts": ["Cu* moves distant atoms of the slab by up to 0.63 Å, so its energy may include a change of the face itself."]}, "run_times": ["a search for a fragment's poses with the learned potential PET-MAD (151 atoms): 2,156 s on 16 vCPUs (Intel Xeon).", "a search for a step's saddles with the learned potential PET-MAD (152 atoms): 7,557 s on 16 vCPUs (AMD EPYC).", "rev-vdW-DF2 search for a saddle and its ends in our DFT code, with the learned potential PET-MAD choosing the steps (152 atoms): 14,651 s on 16 vCPUs (Intel Xeon).", "rev-vdW-DF2 relaxation of a slab in our DFT code (110 atoms): 31 s on 16 vCPUs (AMD EPYC).", "rev-vdW-DF2 single point on a slab in our DFT code, with a search for lower electronic states, 3 runs (110 to 152 atoms): 26 to 293 s each on 16 vCPUs (AMD EPYC).", "r²SCAN+rVV10 single point on a slab in our DFT code, with a search for lower electronic states, 2 runs (110 to 152 atoms): 165 to 224 s each on 16 vCPUs (AMD EPYC).", "optB88-vdW single point on a slab in our DFT code, with a search for lower electronic states, 2 runs (110 to 152 atoms): 61 to 193 s each on 16 vCPUs (AMD EPYC, Intel Xeon).", "RPBE single point on a slab in our DFT code, with a search for lower electronic states, 2 runs (110 to 152 atoms): 47 to 78 s each on 16 vCPUs (AMD EPYC).", "searches for saddles and their ends with a learned potential, and not DFT (152 atoms): 38 s on one shared H100.", "rev-vdW-DF2 force constants of an adsorbate by finite differences in our DFT code, 7 runs (152 atoms): 1,031 to 2,805 s each on 16 vCPUs (AMD EPYC, Intel Xeon)."]}